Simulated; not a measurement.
{"formula": "Y6VO12", "space_group": "R-3", "property": "surface energy and work function", "of": {"face": "(2 1 -3 4)", "termination": "Y6VO12, with Y6VO12 at 1.87 Å beneath it as cut"}, "method": {"name": "r²SCAN on a slab", "program": "dft", "known_error": "In our r²SCAN tests on four faces of Fe and Ni, work functions were 0.25 to 1.0 eV too low, and Fe's mean surface energy matched measurement; other magnets' are untested."}, "notes": ["The slab was started in the crystal's magnetic order, and no other was tried at the face.", "The surface stress is rough: in our test on one face of a metal, it went from 0.8 to 1.9 N/m with the mesh and the thickness.", "The cut breaks 16.5 Y–O (2.19 to 2.50 Å) and 1.5 V–O (1.91 Å) bonds per nm², for the two new faces together.", "The slab is bare and stoichiometric. A learned potential (PET-OMat) chose its cut and starting positions, from which r²SCAN relaxed it. A reconstruction may have been missed, and no other thickness was tried.", "The remaining notes are on the crystal's structure and ground state.", "r²SCAN can give a metal moments that are too large, or that the real one lacks, and can choose the wrong order."], "caution": "Some of these results are doubtful; see the notes after them.", "structure": {"cell": {"a": 9.662, "c": 9.26}, "sites": [["Y", "18f", 0.0521, 0.2626, 0.6509], ["V", "3a", 0, 0, 0], ["O", "18f", 0.0377, 0.2252, 0.4023], ["O", "18f", 0.0424, 0.1847, 0.891]], "relaxed_in": "r²SCAN", "starting_structure": "a calculated one from the Alexandria database", "slab": {"atoms": 114, "thickness_A": 11.2, "surface_cell": {"a": 6.38, "b": 21.04, "gamma": 84.8}}}, "values": {"surface_energy_J_per_m2": 0.94, "work_function_eV": null, "tensile_surface_stress_averaged_over_directions_N_per_m": 0.3, "outer_atoms_move_out_from_slab_middle_A": {"O": {"least": -0.15, "greatest": 0.36}, "Y": {"least": -0.23, "greatest": 0.05}, "V": -0.42}}, "ground_state": {"method": "r²SCAN", "program": "dft", "energy_above_hull_meV_per_atom": 99, "magnetic_order": "ferromagnetic"}, "notes_on_the_results": {"notes": ["The crystal has next to no gap, but the slab has one of 1.10 eV, and its Fermi level is taken at the middle of that. So its levels are unreliable, and aren't given as values.", "By its gap, even the slab's middle seems to have lost the crystal's carriers. So the surface energy and stress may depend on the slab's thickness, and needn't be a thick crystal's.", "The remaining notes are on the crystal's structure and ground state.", "The ground state's Fermi level lies about 0.1 eV below a gap of about 2.1 eV, with 1 hole between them for every 19 atoms. The crystal's carriers and moments are those of holes in its anions' p bands. A functional without exact exchange spreads such holes too far, and so can a hybrid on the same symmetric structure. A real crystal would probably trap them, on single anions or in bonds between two, and not be a magnetic metal."]}, "run_times": {"this_property": ["The learned potential PET-OMat, first guess at the structure, which DFT may not use (19 atoms): 9 s on 4 vCPUs (Intel Xeon).", "The learned potential PET-OMat, screening and relaxations of candidate slabs, 5 runs: from 9 s (at most 96 atoms) to 4.5 min (at most 96 atoms, 13 faces) on 16 vCPUs, summing to 13 min.", "r²SCAN relaxation in a fixed cell, 2 runs (spin-polarised, cell with vacuum, 14 steps): 6.0 min (76 atoms, 18 k-points) and 7.0 min (114 atoms, 12 k-points) on 16 vCPUs (AMD EPYC).", "r²SCAN single point, 3 runs (spin-polarised): from 1.9 min (19 atoms, 945 k-points) to 5.9 min (114 atoms, 27 k-points, cell with vacuum) on 16 vCPUs (AMD EPYC), summing to 12 min.", "r²SCAN single point (19 atoms, 990 k-points, spin-polarised): 6 s on one H100 GPU.", "r²SCAN single point (38 atoms, 81 k-points, spin-polarised, cell with vacuum): 9.5 min on 16 vCPUs (Intel Xeon).", "r²SCAN single point (19 atoms, 891 k-points, spin-polarised): 6.2 min on 4 vCPUs (Intel Xeon 6975P-C).", "r²SCAN single point with band energies, 2 runs (spin-polarised, cell with vacuum): 5.8 min (76 atoms, 45 k-points, bands at 17 k-points) and 6.9 min (114 atoms, 27 k-points, bands at 11 k-points) on 16 vCPUs (AMD EPYC).", "r²SCAN relaxation in a fixed cell (38 atoms, 36 k-points, spin-polarised, cell with vacuum, 7 steps): 3.0 min on 16 vCPUs (AMD EPYC).", "Together these used 17 vCPU-hours and 6 s of an H100.", "These runs were for 3 cuts of its faces together."]}}